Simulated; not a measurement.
{"formula": "LaYNBr3", "space_group": "C2/m", "property": "one free layer's structure and bands, and the energy to peel it off the crystal", "method": {"name": "r²SCAN+rVV10, with HSE06 for the gap that is marked so", "program": "dft", "known_error": "In our tests its exfoliation energies lay within the wide scatter of measurements for three crystals and 35% under the one measurement for a fourth, the gaps of 11 monolayers were on average a fifth narrower than tunnelling spectra give on a substrate (which itself narrows them), and the ionisation energies of three dichalcogenides were within 0.15 eV of the usual values on a substrate, so that with the narrow gaps their affinities came out 0.4 to 0.6 eV too large, while wide-gap BN's ionisation energy was 1.5 eV too small. Those tests were all without HSE06."}, "notes": ["Here k is in the reciprocal vectors of the layer's cell.", "The layer's values leave out spin–orbit coupling.", "The shortest contact between the crystal's layers is Br–Br.", "The layer was relaxed with about 14 Å of vacuum between its images, keeping its symmetry, and wasn't tested for distortions or unstable vibrations. Its cell is converged to about 0.3% by its stress, with any steps made between relaxations in fixed cells.", "The space group and the ground state are the bulk crystal's, as are the sizes of the errors in the later notes, though their warnings about the method hold for the layer too.", "The remaining notes are on the crystal's structure and ground state.", "The gap of a halide in r²SCAN+rVV10 is typically 25 to 35% too narrow, by our tests."], "caution": "Some of these results are doubtful; see the notes after them.", "structure": {"free_layer": {"layer_group_in_its_standard_setting": "c2/m11", "cell": {"a": 3.98, "b": 10.377, "gamma": 101.06}, "columns": ["element", "x", "y", "height_Å"], "atoms": [["La", 0.141, 0.2819, -0.121], ["La", 0.859, 0.7181, 0.121], ["Y", 0.4971, 0.9942, -1.667], ["Y", 0.5029, 0.0058, 1.667], ["N", 0.5731, 0.1462, -0.051], ["N", 0.4269, 0.8538, 0.051], ["Br", 0.0809, 0.1618, -2.934], ["Br", 0.9082, 0.8164, -2.788], ["Br", 0.7338, 0.4677, -1.628], ["Br", 0.2662, 0.5323, 1.628], ["Br", 0.0918, 0.1836, 2.788], ["Br", 0.9191, 0.8382, 2.934]], "relaxed_in": "r²SCAN+rVV10"}, "bulk_crystal": {"cell": {"a": 16.925, "b": 3.999, "c": 11.217, "beta": 119.67}, "sites": [["La", "4i", 0.1331, 0, 0.2874], ["Y", "4i", 0.4181, 0, 0.0424], ["N", "4i", 0.4303, 0, 0.8517], ["Br", "4i", 0.0585, 0, 0.7534], ["Br", "4i", 0.2222, 0, 0.1101], ["Br", "4i", 0.3429, 0, 0.4828]], "relaxed_in": "r²SCAN+rVV10", "starting_structure": "a calculated one from the Open Quantum Materials Database"}}, "values": {"exfoliation_energy_meV_per_Å2": 13.7, "exfoliation_energy_meV_per_atom": 46, "layer_band_gap_eV": 2.31, "layer_gap_is_direct": false, "layer_least_direct_gap_eV": 2.85, "layer_valence_top_at": "k = (0.5, 0)", "layer_conduction_bottom_at": "Γ", "layer_band_gap_hse06_eV": 3.0, "layer_ionisation_energy_eV": 6.2, "layer_electron_affinity_eV": 3.88, "layer_magnetic_order": "none", "layer_thickness_between_outermost_nuclei_Å": 5.87, "layer_strain_when_freed_percent": {"least": -0.5, "greatest": 0.1}, "layer_spacing_in_the_crystal_Å": 8.11, "shortest_contact_between_layers_Å": 3.64}, "ground_state": {"method": "r²SCAN+rVV10", "program": "dft", "energy_above_hull_meV_per_atom": 42, "magnetic_order": "none"}, "notes_on_the_results": {"notes": ["Where the edges lie is less sure than the gap, since other valleys may come close.", "In HSE06, by the DFT code, at the same positions and without spin–orbit coupling, the layer's gap is 3.00 eV, indirect by 0.53 eV. The crystal's gap in HSE06 is 2.83 eV."]}, "run_times": {"this_property": ["r²SCAN+rVV10 single point, 5 runs (12 atoms): from 19 s (72 k-points) to 34 s (18 k-points, cell with vacuum) on 4 vCPUs (Intel Xeon), summing to 2.1 min.", "r²SCAN+rVV10 single point, 11 runs (12 atoms, 72 k-points): 4 to 24 s each on 16 vCPUs, summing to 1.7 min.", "r²SCAN+rVV10 relaxation in a fixed cell, 4 runs (12 atoms, 18 k-points, cell with vacuum): from 6 s (4 steps) to 23 s (6 steps) on 16 vCPUs, summing to 44 s.", "r²SCAN+rVV10 single point with band energies, 3 runs (12 atoms, 18 k-points, cell with vacuum): from 8 s (bands at 50 k-points) to 10 s (bands at 54 k-points) on 16 vCPUs (AMD EPYC), summing to 26 s.", "HSE06 single point (12 atoms, 12 k-points): 26 s on 32 vCPUs (Intel Xeon).", "HSE06 single point with band energies (12 atoms, 36 k-points, bands at 1 k-point): 9 s on 16 vCPUs (AMD EPYC).", "Together these used 70 vCPU-minutes."]}}